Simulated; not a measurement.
{"formula": "Sr2ScInTe5", "space_group": "Cmc2_1", "property": "band gap", "method": {"name": "HSE06, without phonons or spin–orbit coupling, but for the values that name the coupling", "program": "dft", "known_error": "In our tests on 150 semiconductors to which it gave 1 to 4 eV, HSE06 missed the measured gap by 0.3 eV on average, and was up to about 1 eV too narrow in ionic ones."}, "notes": ["The change that spin–orbit coupling makes to the gap is from HSE06 made self-consistent with it.", "In our tests on 16 gaps under 4 eV, HSE06 with the coupling was 0.2 eV narrower than measured on average, and it can be 1 eV narrower in an ionic crystal.", "Coordinates of k are in the reciprocal axes of the conventional cell."], "structure": {"cell": {"a": 4.373, "b": 19.558, "c": 13.85}, "sites": [["Sr", "4a", 0, 0.1176, 0], ["Sr", "4a", 0, 0.1326, 0.3646], ["Sc", "4a", 0, 0.2113, 0.6581], ["In", "4a", 0, 0.4434, 0.2416], ["Te", "4a", 0, 0.0531, 0.6191], ["Te", "4a", 0, 0.2879, 0.0173], ["Te", "4a", 0, 0.3057, 0.3093], ["Te", "4a", 0, 0.3569, 0.6787], ["Te", "4a", 0, 0.495, 0.9165]], "relaxed_in": "r²SCAN+rVV10", "starting_structure": "a calculated one from the Alexandria database"}, "values": {"band_gap_eV": 1.51, "gap_type": "indirect", "valence_top_at": "Γ", "conduction_bottom_at": "zone-boundary point k = (0, 1, 0)", "least_direct_gap_eV": 1.61, "least_direct_gap_at": "Γ", "band_gap_with_spin_orbit_eV": 1.28, "least_direct_gap_with_spin_orbit_eV": 1.38}, "ground_state": {"method": "r²SCAN+rVV10", "program": "dft", "energy_above_hull_meV_per_atom": 27, "band_gap_eV": 1.15, "band_gap_with_spin_orbit_eV": 0.95, "magnetic_order": "none"}, "run_times": {"this_property": ["HSE06 single point with band energies (18 atoms, 24 k-points, bands at 4 k-points): 59 s on 32 vCPUs (AMD EPYC).", "HSE06 single point with band energies (18 atoms, 10 k-points, bands at 1 k-point): 31 s on 16 vCPUs (AMD EPYC).", "HSE06+SOC single point with band energies (18 atoms, 10 k-points, bands at 1 k-point): 1.9 min on 32 vCPUs (AMD EPYC).", "Together these used 1.7 vCPU-hours."]}}